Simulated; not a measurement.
{"formula": "K2Cd(SeCN)4·2H2O", "space_group": "C2/c", "property": "phonon spectrum", "method": {"name": "harmonic phonons by finite displacements in r²SCAN+rVV10", "program": "The DFT code for the forces and phonopy 4.13 for the interpolation, with our own scripts for the force constants and sums", "known_error": "In our tests of r²SCAN on insulators without moments, the highest optical frequency at Γ, without any longitudinal shift, was typically 1.3% from the measured one (91 crystals) and the entropy at 298 K 1.2% (62), with nine in ten within about 6 and 4%, but one soft polar mode was 30% too low."}, "notes": ["The force constants are from frozen waves at 6 distinct wavevectors, on a superlattice that is at least 8 Å across.", "The LO–TO splitting is from Born charges and ε∞ found by perturbation theory with r²SCAN.", "The optical frequencies at Γ are without the shift of the longitudinal modes.", "The sums over the modes are given whether or not the crystal survives to each temperature, and leave out anharmonicity and thermal expansion.", "An instability between the calculated wavevectors could be missed, as could a weak one to a uniform strain.", "The Debye temperature is that of a Debye spectrum with the same mean frequency, and can lie far from the usual one, which rests on the sound waves.", "The dispersion's lines are in the reciprocal axes of the conventional cell, and run from Γ up to the wave that doubles the primitive cell. A point with * is interpolated, which is least sure for the lowest branches, and can make a real mode imaginary. At ζ = 0 the longitudinal modes have their shift for that direction. On a superlattice under 10 Å across, a low mode with * can be off by half or more, as one was in our test of HfVGe. Only the lowest and the highest modes are listed, and … stands for the rest.", "Wavevectors q are in the reciprocal axes of the conventional cell.", "The remaining notes are on the crystal's structure and ground state.", "The gap in r²SCAN+rVV10 is typically 20 to 30% too narrow, by our tests."], "caution": "Some of these results are doubtful; see the notes after them.", "values": {"has_imaginary_modes": null, "highest_frequency_cm-1": 3728, "optical_frequencies_at_gamma_cm-1": [19, 21, 26, 32, 34, 34, 34, 44, 49, 51, 57, 58, 60, 61, 62, 64, 67, 68, 71, 71, 72, 73, 76, 80, 81, 85, 86, 86, 93, 97, 103, 105, 106, 107, 111, 113, 121, 122, 125, 130, 131, 134, 134, 137, 144, 144, 146, 150, 153, 155, 160, 162, 163, 163, 172, 173, 173, 176, 176, 178, 182, 191, 197, 242, 242, 344, 344, 346, 346, 398, 401, 406, 407, 408, 408, 415, 416, 416, 417, 418, 418, 419, 419, 420, 420, 436, 438, 555, 555, 556, 557, 561, 562, 562, 562, 583, 584, 645, 645, 684, 686, 1055, 1058, 1638, 1638, 1659, 1659, 2141, 2143, 2147, 2148, 2150, 2151, 2151, 2155, 3090, 3091, 3310, 3315, 3716, 3717, 3727, 3727], "highest_longitudinal_frequency_at_gamma_cm-1": 3728, "frequencies_at_zone_boundary_cm-1": {"q = (0, 0, 1/2)": [12, 12, 14, 14, 26, 26, 31, 31, 33, 33, 48, 48, 52, 52, 54, 54, 64, 64, 67, 67, 71, 71, 72, 72, 73, 73, 83, 83, 85, 85, 92, 92, 102, 102, 106, 106, 108, 108, 118, 118, 124, 124, 132, 132, 134, 134, 141, 141, 144, 144, 152, 152, 158, 158, 164, 164, 167, 167, 175, 175, 177, 177, 183, 183, 195, 195, 242, 242, 344, 344, 346, 346, 401, 401, 406, 406, 408, 408, 415, 415, 417, 417, 418, 418, 419, 419, 420, 420, 438, 438, 555, 555, 557, 557, 562, 562, 562, 562, 584, 584, 645, 645, 685, 685, 1058, 1058, 1638, 1638, 1659, 1659, 2144, 2144, 2148, 2148, 2151, 2151, 2154, 2154, 3090, 3090, 3313, 3313, 3717, 3717, 3727, 3727], "q = (1, 0, 1/2)": [17, 17, 24, 24, 32, 32, 34, 34, 43, 43, 44, 44, 50, 50, 55, 55, 58, 58, 63, 63, 66, 66, 71, 71, 76, 76, 84, 84, 86, 86, 88, 88, 101, 101, 105, 105, 107, 107, 115, 115, 123, 123, 129, 129, 136, 136, 141, 141, 151, 151, 155, 155, 157, 157, 164, 164, 168, 168, 171, 171, 177, 177, 182, 182, 196, 196, 242, 242, 345, 345, 345, 345, 402, 402, 406, 406, 408, 408, 415, 415, 417, 417, 418, 418, 419, 419, 421, 421, 441, 441, 556, 556, 556, 556, 561, 561, 562, 562, 586, 586, 648, 648, 685, 685, 1057, 1057, 1638, 1638, 1659, 1659, 2142, 2142, 2148, 2148, 2149, 2149, 2158, 2158, 3090, 3090, 3317, 3317, 3719, 3719, 3727, 3727], "q = (1, 0, 0)": [20, 21, 24, 24, 32, 33, 34, 37, 37, 41, 44, 47, 49, 50, 54, 54, 59, 59, 61, 62, 65, 67, 70, 72, 76, 81, 83, 86, 86, 86, 86, 97, 98, 100, 104, 105, 108, 109, 109, 118, 123, 123, 127, 131, 134, 135, 140, 142, 150, 154, 154, 154, 158, 158, 163, 163, 167, 169, 171, 172, 176, 177, 180, 186, 192, 198, 241, 242, 345, 345, 345, 345, 401, 403, 406, 406, 408, 409, 415, 415, 417, 418, 418, 418, 419, 420, 420, 422, 439, 442, 556, 556, 556, 556, 561, 561, 562, 562, 586, 587, 646, 650, 684, 685, 1056, 1058, 1638, 1639, 1659, 1659, 2140, 2145, 2146, 2148, 2149, 2149, 2155, 2159, 3090, 3090, 3315, 3318, 3719, 3721, 3727, 3727], "q = (1/2, 1/2, 0)": [34, 39, 41, 43, 44, 46, 48, 48, 48, 50, 54, 54, 55, 55, 58, 59, 63, 64, 64, 69, 69, 70, 71, 75, 79, 81, 84, 85, 87, 89, 100, 101, 102, 105, 106, 107, 112, 113, 122, 122, 124, 125, 135, 137, 139, 140, 141, 143, 147, 148, 153, 154, 155, 156, 158, 159, 164, 164, 168, 169, 173, 173, 176, 177, 183, 183, 295, 295, 295, 295, 392, 392, 393, 394, 407, 408, 409, 410, 415, 416, 417, 418, 418, 419, 419, 420, 426, 426, 427, 428, 554, 555, 556, 556, 561, 562, 562, 562, 612, 613, 614, 614, 877, 877, 878, 878, 1654, 1654, 1655, 1655, 2141, 2141, 2143, 2143, 2146, 2148, 2148, 2148, 3233, 3234, 3234, 3234, 3719, 3719, 3719, 3719], "q = (1/2, 1/2, 1/2)": [36, 39, 39, 41, 44, 45, 47, 48, 50, 52, 52, 54, 55, 57, 58, 59, 62, 64, 66, 66, 69, 71, 72, 75, 79, 80, 85, 85, 87, 90, 99, 102, 103, 105, 106, 107, 111, 112, 122, 122, 125, 125, 136, 138, 139, 139, 140, 142, 147, 148, 153, 154, 156, 156, 157, 160, 163, 165, 168, 169, 173, 173, 176, 177, 183, 183, 295, 295, 295, 295, 392, 393, 393, 394, 407, 408, 409, 409, 415, 416, 417, 418, 419, 419, 419, 420, 426, 427, 427, 427, 554, 555, 556, 556, 561, 561, 562, 562, 612, 613, 613, 614, 877, 878, 878, 878, 1654, 1654, 1655, 1655, 2141, 2141, 2143, 2143, 2147, 2147, 2148, 2148, 3234, 3234, 3234, 3234, 3719, 3719, 3719, 3719]}, "dispersion_cm-1": {"(ζ, 0, 0)": {"ζ = 0": [0, 0, 0, 19, 21, 26, 32, 34, 34, 34, 44, 49, 51, 57, 58, 60, 62, "…", 3314, 3315, 3717, 3721, 3727, 3727], "ζ = 1/2*": [12, 13, 20, 24, 27, 29, 30, 34, 37, 38, 44, 46, 50, 53, 56, "…", 3317, 3718, 3721, 3727, 3727], "ζ = 1": [20, 21, 24, 24, 32, 33, 34, 37, 37, 41, 44, 47, 49, 49, 54, 54, "…", 3318, 3719, 3721, 3727, 3727]}, "(0, ζ, 0)": {"ζ = 0": [0, 0, 0, 19, 21, 27, 32, 34, 34, 36, 44, 49, 51, 57, 58, 60, 61, "…", 3315, 3716, 3717, 3727, 3728], "ζ = 1/2*": [36, 39, 40, 41, 44, 45, 47, 50, 50, 51, 51, 53, 55, 56, 57, "…", 3234, 3234, 3719, 3719, 3719, 3719], "ζ = 1": [20, 21, 23, 24, 32, 33, 34, 37, 37, 41, 44, 47, 49, 49, 54, 54, "…", 3318, 3719, 3721, 3727, 3727]}, "(0, 0, ζ)": {"ζ = 0": [0, 0, 0, 19, 21, 26, 32, 34, 34, 34, 44, 49, 51, 57, 58, 60, 62, "…", 3313, 3315, 3716, 3717, 3727, 3727], "ζ = 1/4*": [6, 7, 14, 18, 18, 28, 31, 33, 34, 34, 45, 50, 51, 54, 55, 59, "…", 3313, 3314, 3717, 3717, 3727, 3727], "ζ = 1/2": [12, 12, 14, 14, 26, 26, 31, 31, 33, 33, 48, 48, 52, 52, 54, 54, 64, 64, 67, 67, 71, 71, 72, 72, 73, 73, 83, 83, 85, 85, "…", 2154, 2154, 3090, 3090, 3313, 3313, 3717, 3717, 3727, 3727]}}, "density_of_states": {"bin_width_cm-1": 200, "percent_of_modes": [52, 6, 21, 3, 1, 1, 0, 0, 3, 0, 6, 0, 0, 0, 0, 1, 2, 0, 3]}, "mean_frequency_cm-1": 621, "mean_frequency_by_element_cm-1": {"K": 113, "Cd": 95, "C": 704, "O": 360, "N": 512, "H": 1655, "Se": 129}, "debye_temperature_of_the_mean_frequency_K": 1191, "widest_gap_cm-1": 931, "branch_groups": [{"branches": 66, "range_cm-1": [0, 198], "kinetic_energy_percent": {"Se": 33, "N": 20, "K": 18, "O": 11}}, {"branches": 24, "range_cm-1": [241, 445], "kinetic_energy_percent": {"C": 50, "H": 17, "O": 16, "N": 15}}, {"branches": 8, "range_cm-1": [554, 563], "kinetic_energy_percent": {"N": 46, "C": 31, "Se": 22}}, {"branches": 4, "range_cm-1": [583, 650], "kinetic_energy_percent": {"H": 92}}, {"branches": 4, "range_cm-1": [684, 1059], "kinetic_energy_percent": {"H": 96}}, {"branches": 4, "range_cm-1": [1638, 1662], "kinetic_energy_percent": {"H": 94}}, {"branches": 8, "range_cm-1": [2140, 2159], "kinetic_energy_percent": {"C": 58, "N": 42}}, {"branches": 4, "range_cm-1": [3090, 3320], "kinetic_energy_percent": {"H": 94}}, {"branches": 4, "range_cm-1": [3716, 3728], "kinetic_energy_percent": {"H": 94}}], "zero_point_energy_meV_per_atom": 115.5, "vibrational_free_energy_meV_per_atom": {"50 K": 115, "100 K": 110, "200 K": 94, "298 K": 69, "600 K": -39, "1000 K": -231}, "vibrational_entropy_J_per_K_mol_atoms": {"50 K": 4.8, "100 K": 11.1, "200 K": 20.4, "298 K": 27.1, "600 K": 40.6, "1000 K": 51.5}, "isochoric_heat_capacity_J_per_K_mol_atoms": {"50 K": 6.9, "100 K": 11.3, "200 K": 15.7, "298 K": 17.8, "600 K": 20.5, "1000 K": 22.1}, "isochoric_specific_heat_at_298_K_J_per_g_K": 0.579, "mean_on_site_force_constant_N_per_m": {"K": 36, "Cd": 84, "C": 717, "O": 548, "N": 599, "H": 264, "Se": 168}, "rms_displacement_along_one_axis_at_298_K_Å": null, "rms_displacement_along_one_axis_at_0_K_Å": null, "rms_displacement_by_axis_at_298_K_Å": null}, "structure": {"cell": {"a": 21.472, "b": 4.297, "c": 17.79, "beta": 112.39}, "sites": [["K", "8f", 0.1777, 0.0718, 0.0536], ["Cd", "4e", 0, 0.5474, 0.25], ["C", "8f", 0.0624, 0.325, 0.6025], ["C", "8f", 0.1558, 0.3494, 0.386], ["O", "8f", 0.2389, 0.3404, 0.7878], ["N", "8f", 0.1101, 0.4311, 0.5958], ["N", "8f", 0.1861, 0.4564, 0.4499], ["H", "8f", 0.1907, 0.3589, 0.7717], ["H", "8f", 0.2458, 0.1486, 0.7609], ["Se", "8f", 0.0095, 0.1469, 0.885], ["Se", "8f", 0.1098, 0.1831, 0.2866]], "relaxed_in": "r²SCAN+rVV10", "starting_structure": "a measured one from the Crystallography Open Database"}, "ground_state": {"method": "r²SCAN+rVV10", "program": "dft", "energy_above_hull_meV_per_atom": 232, "magnetic_order": "none"}, "notes_on_the_results": {"notes": ["The mode of 12 cm⁻¹ at q = (0, 0, 1/2) is within the calculation's noise of zero, and so might be imaginary.", "The zone's boundary is listed only where a wave doubles the cell. The softest mode there has 52% of its kinetic energy on Se and 19% on Cd. H moves furthest.", "A mode at Γ or on the zone's boundary is too soft, beside the calculation's noise, to be sure of its frequency or that it's real, so the displacements are unsettled and may be far off, and the sums at 50 to 200 K are less sure than the rest."]}, "run_times": {"this_property": ["r²SCAN+rVV10 single point, 288 runs: from 28 s (42 atoms, 40 k-points) to 3.9 min (84 atoms, 20 k-points) on 16 vCPUs (Intel Xeon), summing to 6.7 h.", "r²SCAN DFPT permittivity and Born charges with their ground state (42 atoms, 20 k-points, further k-points of its own for the field's response): 84 s on 16 vCPUs (Intel Xeon).", "phonopy, phonon spectrum and thermal properties from given force constants (42 atoms): 15 s on 4 vCPUs (AMD EPYC).", "phonopy, phonon density of states from given force constants (42 atoms): 5 s on 4 vCPUs (AMD EPYC).", "phonopy, phonon dispersion from given force constants (42 atoms): 2 s on 4 vCPUs (AMD EPYC).", "Together these used 108 vCPU-hours."]}}